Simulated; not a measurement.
{"step": "CH3OH* → CH2OH* + H*", "covered_by": "F*, 12 in the cell, or 10.7 a nm²", "face": "Mo(110)", "about": "Part of a network of reactions for the thermal atomic layer deposition of Mo on itself. The slab was cut from the crystal at rev-vdW-DF2's lattice (a = 3.149 Å), and is 6.7 Å thick, with its lowest 50% of atoms held. In rev-vdW-DF2's tests of this slab with Cl, CO and an adatom, a finer k-mesh than the energies' moved an energy of adsorption by up to 0.03 eV (1.5%), a wider cell (where the site was the same) by 0.02 eV (0.8%), and more held layers by 0.02 eV (0.9%), where the percentages are of those energies' mean size. ", "method": "Plane-wave PAW DFT in our DFT code. rev-vdW-DF2 made the structures and vibrations, from starts that learned potentials proposed, and r²SCAN+rVV10, optB88-vdW and RPBE are single points on those structures. optB88-vdW is close kin to rev-vdW-DF2, so their agreement shows little. RPBE has no dispersion, so it binds large fragments too weakly, to the slab and to each other. A star marks what is adsorbed. Energies are electronic, with no zero-point energy unless they say so. PET-MAD ran with D3 dispersion. The slab is Mo64, with its lowest 32 atoms held, in a cell of 1.12 nm² by 25 Å, with a dipole correction. Its k-mesh is 2×2 shifted for structures and 3×3 for energies, which are extrapolated from a Gaussian smearing of 0.2 eV. Each energy had a search for lower electronic states. rev-vdW-DF2's also tested for a magnet, and the other methods have spin only where it found one. In a bond or a structure the slab's atoms are marked (s) and the layer's (l), and z is from the slab's highest atom under the layer alone. Atoms count as bonded within 1.22 times the sum of their covalent radii plus 0.1 Å, and hollows of different stacking aren't told apart. Wavenumbers are with the slab held still, so by the reduced mass the stretch of a bond to one of its atoms is too low, by up to about half where that atom is much the lighter. The layer is held still too, so the stretch of a heavy atom's bond to one of its light atoms can be several times too low. The layer's copies are spectators, and whatever the equation names is added to them. Every structure has that same count, which stay whole on the slab but are arranged anew, and its energy is taken against the layer alone, as its own search arranged it, which needn't be the lowest way. What is added can squeeze the spectators into the rest of a small cell, which can cost more than on a wide face at this coverage. Only a metal atom that is added, bare or in a complex, may bond to spectators, and not if one of its ligands is their like. Any other bond to one counts as another species, and so as another step. Whether such a layer would form, or last at a process's temperature, isn't tested here. Each reactant and product is at its lowest found, in a cell of its own with the whole layer.", "the_layer_alone_in_rev-vdW-DF2": {"copies_by_their_bonds": {"F to 3 Mo": 8, "F to 2 Mo": 4}}, "search": "The learned potential PET-MAD began 18 scans and 40 guesses with the bonds half made, tried tops in 112 further arrangements of the spectators, and refined the lowest. DFT tried 3 of its lowest paths, and a lower one may exist. Moves between sites, of the spectators too, are taken to be faster than the step.", "known_errors": ["Against 15 barriers of small molecules on Ru, Rh, Ir and NiAl, derived from measurements (three are those of functionals that match molecular beams, one of them RPBE), the mean absolute error was 0.41 eV (46% of the mean size) in rev-vdW-DF2, 0.50 (55%) in r²SCAN+rVV10, 0.35 (39%) in optB88-vdW and 0.16 (18%) in RPBE. On average rev-vdW-DF2 put the 7 from the gas 0.56 eV (77%) too low, the 5 splittings on the surface 0.29 eV (31%) too low and the 3 recombinations 0.28 eV (22%) too high. In rev-vdW-DF2, 29 differences between them of over 0.2 eV (0.87 on average) were 58% off, and 86% had the right sign. So rev-vdW-DF2 missed our pass mark (0.2 eV and 25%, with differences under 50% off and 85% right in sign). RPBE met it. Trends between faces are barely tested. No measured case had a halogen, a precursor or a large ligand, or was on Mo or a silicide.", "That check is of clean faces. Among spectators only two values were checked, water's binding among O on Ru and CO's barrier to burning among O on Rh (with 0.44 of a layer, against the measured 0.5), and the mean absolute error was 0.18 eV (20% of the mean size) in rev-vdW-DF2, 0.33 (37%) in r²SCAN+rVV10, 0.18 (21%) in optB88-vdW and 0.27 (30%) in RPBE. These are too few for a pass.", "A lower arrangement may exist. A fragment that is no step's reactant has seldom had such a start.", "Of 161 random states and tops on covered faces, a search twice as long from another seed found one lower by over 0.1 eV for 29 (18%), by 1.12 eV at most, and only a higher one for 25. It found one for 1 of the 2 that had none.", "In 14 random cases with no spin in the narrower cells, VASP's r²SCAN+rVV10 gave the saddles' heights over their two ends within 0.008 eV of this program's on average (1.0% of their mean size), and 0.04 eV at worst."], "outcome": "The top is a saddle that was converged on DFT's forces, with a negative curvature along its mode. DFT relaxations from its two sides gave the structures before and after it. Those could stop at 0.05 eV/Å, so either may be a shelf and no true minimum.", "top_above_the_reactants_eV": {"covered": {"r²SCAN+rVV10": 1.12, "optB88-vdW": 1.26, "RPBE": 1.35}, "clean": {"rev-vdW-DF2": 0.69, "r²SCAN+rVV10": 0.72, "optB88-vdW": 0.78, "RPBE": 0.91}}, "top_above_the_free_molecule_eV": {"covered": {"r²SCAN+rVV10": -0.18, "optB88-vdW": 0.18, "RPBE": 1.36, "signs": "differ"}, "clean": {"rev-vdW-DF2": -0.15, "r²SCAN+rVV10": -0.25, "optB88-vdW": -0.09, "RPBE": 0.63}}, "top_above_the_products_eV": {"covered": {"r²SCAN+rVV10": 0.99, "optB88-vdW": 1.17, "RPBE": 1.56}, "clean": {"rev-vdW-DF2": 1.25, "r²SCAN+rVV10": 1.38, "optB88-vdW": 1.25, "RPBE": 1.17}}, "reaction_energy_eV": {"covered": {"rev-vdW-DF2": -0.02, "optB88-vdW": 0.09, "RPBE": -0.21, "signs": "differ, but only by RPBE's"}, "clean": {"rev-vdW-DF2": -0.56, "r²SCAN+rVV10": -0.66, "optB88-vdW": -0.47, "RPBE": -0.26}}, "rise_of_the_top_from_the_clean_face_eV": {"r²SCAN+rVV10": 0.07, "optB88-vdW": 0.27, "RPBE": 0.73, "signs": "agree"}, "rates": {"about": "By transition-state theory, at kT/h over the highest in free energy of the top and the two sides, with no tunnelling, diffusion or count of equivalent paths. Where two fragments meet, a constant is per site, and is to be multiplied by both coverages. The adsorbate's atoms vibrate harmonically on a rigid slab, with imaginary modes and those under 50 cm⁻¹ raised to that, which understates the entropy of what is loosely bound. They leave out the layer's own vibrations and the entropy of its arrangements.", "°C": [200, 300, 400], "forward": {"rev-vdW-DF2_zero_point_change_to_the_top_eV": -0.18, "rev-vdW-DF2_prefactor_over_the_top_at_300_°C_per_s": "2.5e+12", "log10_rate_constant_per_s": {"rev-vdW-DF2": [2.1, 3.9, 5.2], "r²SCAN+rVV10": [2.3, 4.1, 5.4], "optB88-vdW": [0.8, 2.9, 4.4], "RPBE": [-0.1, 2.1, 3.7], "range": [2.4, 2.0, 1.7], "range_without_RPBE": [1.5, 1.2, 1.0]}}, "backward": {"rev-vdW-DF2_zero_point_change_to_the_top_eV": -0.06, "rev-vdW-DF2_prefactor_over_the_top_at_300_°C_per_s": "1.6e+13", "log10_rate_constant_per_s": {"rev-vdW-DF2": [1.3, 3.5, 5.0], "r²SCAN+rVV10": [3.2, 5.0, 6.3], "optB88-vdW": [1.2, 3.4, 4.9], "RPBE": [-2.9, 0.0, 2.0], "range": [6.1, 5.0, 4.3], "range_without_RPBE": [2.0, 1.6, 1.4]}}, "from_the_gas": {"about": "Of an ideal gas that is trapped at every collision, and then either leaves or takes this step, on 15 sites a nm². It assumes a free way to where the path begins, which may be a ready hole in the layer, so the real chance may be orders of magnitude lower.", "collisions_per_site_and_s_at_10_Pa": [14000.0, 13000.0, 12000.0], "log10_chance_per_collision_if_the_way_in_is_free": {"rev-vdW-DF2": [-5.1, -4.9, -4.7], "r²SCAN+rVV10": [-1.8, -2.2, -2.4], "optB88-vdW": [-5.6, -5.3, -5.1], "RPBE": [-18.2, -15.7, -14.0], "range": [16.4, 13.5, 11.6], "range_without_RPBE": [3.8, 3.1, 2.7]}}}, "in_rev-vdW-DF2": {"apart": {"CH3OH*": "O to 2 Mo", "CH2OH*": "C to 2 Mo; O to 1 Mo", "H*": "H to 3 Mo"}, "along_the_path": {"before": {"eV_against_the_top_on_the_structures_mesh": -0.69, "parting_C1–H4_Å": 1.11, "bonded": "O to 1 Mo"}, "top": {"eV_against_the_top_on_the_structures_mesh": 0.0, "parting_C1–H4_Å": 1.54, "bonded": "C to 1 Mo; H to 2 Mo; O to 1 Mo"}, "after": {"eV_against_the_top_on_the_structures_mesh": -0.59, "parting_C1–H4_Å": 2.34, "bonded": "C to 1 Mo; H to 3 Mo; O to 1 Mo"}}, "at_the_top": {"bonds_to_the_slab_Å": {"C1–Mo(s)": [2.38], "H4–Mo(s)": [1.78, 2.12], "O5–Mo(s)": [2.25]}, "own_bonds_Å": {"C1–H2": 1.1, "C1–H3": 1.1, "C1–O5": 1.45, "O5–H6": 0.98}, "bader_charge_e": -0.25, "bader_charges_e": {"C1": 0.2, "H2": 0.06, "H3": 0.1, "O5": -1.07, "H6": 0.59}, "work_function_eV": {"the_layer_alone": 5.59, "with_it": 5.14}, "wavenumbers_cm-1": "952i 142 186 221 307 381 449 520 772 912 1073 1184 1232 1425 1788 2954 3042 3492", "to_the_nearest_spectators_Å": ["H3–F(l) 2.11", "H4–F(l) 2.42", "O5–F(l) 2.53"], "structure_Å": "C1 0.00 0.00 2.19; H2 0.75 -0.28 2.95; H3 -0.98 -0.42 2.46; H4 0.98 -0.74 1.26; O5 -0.03 1.45 2.11; H6 -0.52 1.87 2.85; Mo(s) -0.07 -0.44 -0.15; Mo(s) 2.63 -0.49 -0.05; Mo(s) -0.89 2.17 0.16; F(l) -2.43 -1.72 1.65; F(l) 3.20 -1.62 1.64; F(l) -1.42 3.53 1.67"}}, "doubts": ["The barrier to getting through the layer from the gas has no estimate here, and may be what limits this step."], "run_times": ["a search for a fragment's layers with the learned potential PET-MAD (90 atoms): 5,253 s on 16 vCPUs (AMD EPYC).", "anneals by molecular dynamics, and relaxations with a learned potential, and not DFT (76 atoms): 202 s on one shared H100.", "relaxations with a learned potential, and not DFT (76 atoms): 2 s on one shared H100.", "rev-vdW-DF2 relaxation of a slab in our DFT code, 5 runs (76 atoms): 44 to 295 s each on 16 vCPUs (AMD EPYC, Intel Xeon).", "rev-vdW-DF2 single point on a slab in our DFT code, with a search for lower electronic states, 4 runs (76 to 82 atoms): 30 to 424 s each on 16 vCPUs (AMD EPYC).", "a search for a fragment's poses with the learned potential PET-MAD (70 atoms): 112 s on 16 vCPUs (AMD EPYC).", "a search for a step's saddles with the learned potential PET-MAD, 2 runs (70 to 82 atoms): 476 to 1,211 s each on 16 vCPUs (AMD EPYC).", "a search for a fragment's poses among spectators with the learned potential PET-MAD (82 atoms): 418 s on 16 vCPUs (Intel Xeon).", "rev-vdW-DF2 search for a saddle and its ends in our DFT code, with the learned potential PET-MAD choosing the steps (82 atoms): 1,373 s on 16 vCPUs (Intel Xeon).", "r²SCAN+rVV10 single point on a slab in our DFT code, with a search for lower electronic states, 2 runs (76 to 82 atoms): 131 to 322 s each on 16 vCPUs (AMD EPYC, Intel Xeon).", "optB88-vdW single point on a slab in our DFT code, with a search for lower electronic states, 2 runs (76 to 82 atoms): 52 to 160 s each on 16 vCPUs (AMD EPYC, Intel Xeon).", "RPBE single point on a slab in our DFT code, with a search for lower electronic states, 2 runs (76 to 82 atoms): 64 to 68 s each on 16 vCPUs (AMD EPYC).", "rev-vdW-DF2 force constants of an adsorbate by finite differences in our DFT code (82 atoms): 600 s on 16 vCPUs (AMD EPYC)."]}